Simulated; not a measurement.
{"formula": "CrRh5Pt2", "space_group": "I4/mmm", "property": "Bader charges", "method": {"name": "r²SCAN, with Bader's analysis of the density", "program": "our DFT code", "known_error": "In our tests on over 100 crystals, our DFT code's and VASP's mean charges of an element differed by 0.01 e in the median, and by about 0.3 e at most, in perchlorates, where our DFT code's match a calculation with all the electrons."}, "notes": ["Sites are numbered by element in the order of the structure's list, and are given only where an element's atoms differ by 0.05 e or more.", "A Bader charge is not an oxidation state: in a salt it's usually smaller, and in an alloy it also counts how the atoms share the space.", "Our own script averages the atoms' charges, and gives any maximum of the density on a bond between two like atoms of a non-metal or metalloid to those atoms.", "Electrons between the atoms, as in an electride, count as an atom's unless the density has a maximum there.", "The values leave out spin–orbit coupling.", "The remaining notes are on the crystal's structure and ground state.", "r²SCAN puts the magnetic metals Cr, Fe and Co too low in energy beside many of their compounds, so one that has been made can seem unstable, most of all where that element is among its competing phases.", "r²SCAN can give a metal moments that are too large, or that the real one lacks, and can choose the wrong order."], "values": {"mean_charges_e": {"Cr": 1.04, "Rh": -0.12, "Pt": -0.23}, "charges_of_unlike_sites_e": {"Rh1": -0.25, "Rh2": -0.08}, "mean_basin_volumes_Å3": {"Cr": 9.5, "Rh": 14.2, "Pt": 15.7}}, "structure": {"cell": {"a": 3.812, "c": 15.423}, "sites": [["Cr", "2a", 0, 0, 0], ["Rh", "2b", 0, 0, 0.5], ["Rh", "8g", 0, 0.5, 0.1196], ["Pt", "4e", 0, 0, 0.2516]], "relaxed_in": "r²SCAN", "starting_structure": "a calculated one from the Alexandria database"}, "ground_state": {"method": "r²SCAN", "program": "our DFT code", "energy_above_hull_meV_per_atom": 35, "magnetic_order": "ferrimagnetic"}, "run_times": {"this_property": ["Our DFT code, r²SCAN single point with Bader charges (8 atoms, 800 k-points, spin-polarised): 82 s on 4 vCPUs (AMD EPYC)."]}}